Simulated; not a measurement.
{"formula": "Cs2CuNiCl6", "space_group": "I4/mmm", "property": "effective masses", "method": {"name": "r²SCAN+U+rVV10 without spin–orbit coupling or phonons, as the bare bands' conductivity masses, averaged over each edge's carriers at 300 K", "program": "The DFT code and BoltzTraP2 26.3.1"}, "notes": ["A carrier's mass is the harmonic mean over directions.", "The distance to the next band is the least at one k-point, among the states within 0.1 eV of the edge.", "The moments are held in their order, which a real crystal may have lost at 300 K. Another order, even of nearly the same energy, can halve or double a heavy mass.", "Values are capped at 50 mₑ. A heavier mass is only rough, and the interpolation's noise can make it far too light.", "These masses can depend strongly on the U, and with the same U two codes differed by a quarter in one of our tests. Real carriers in such a crystal may hop as small polarons, which are left out.", "The remaining notes are on the crystal's structure and ground state.", "r²SCAN binds monovalent Cu in halides too weakly against divalent Cu and the metal, by 0.3 to 0.5 eV for each Cu atom in our tests against measurement. So it makes the real CuCl, CuBr and CuI unstable, and halides with less Cu too stable.", "r²SCAN+U+rVV10 can choose the wrong magnetic order, or give one to a crystal that really has none."], "caution": "Some of these results are doubtful; see the notes after them.", "structure": {"cell": {"a": 6.86, "c": 10.491}, "sites": [["Cs", "4d", 0, 0.5, 0.25], ["Cu", "2a", 0, 0, 0], ["Ni", "2b", 0, 0, 0.5], ["Cl", "4e", 0, 0, 0.2825], ["Cl", "8h", 0.2379, 0.2379, 0]], "relaxed_in": "r²SCAN+U+rVV10 (U = 2.4 eV on Ni)", "starting_structure": "a calculated one from the Alexandria database"}, "values": {"electron_mass_mₑ": 3.8, "electron_masses_by_direction_mₑ": {"in the ab plane": 2.6, "along c": 27}, "electron_density_of_states_mass_mₑ": 9.7, "effective_density_of_conduction_states_at_300_K_per_cm3": 7.6e+20, "distance_to_the_next_conduction_band_of_its_spin_eV": 1.17, "hole_mass_mₑ": 0.91, "hole_masses_by_direction_mₑ": {"in the ab plane": 0.61, "along c": "over 50"}, "hole_density_of_states_mass_mₑ": 3.0, "effective_density_of_valence_states_at_300_K_per_cm3": 1.3e+20, "distance_to_the_next_valence_band_of_its_spin_eV": 0.19}, "ground_state": {"method": "r²SCAN+U+rVV10", "program": "dft", "energy_above_hull_meV_per_atom": 48, "magnetic_order": "antiferromagnetic", "kind_of_order_is_decided_in_this_method": false}, "notes_on_the_results": {"notes": ["Holes: 0.61 mₑ in the ab plane and 3300 along c, with a harmonic mean of 0.91. Their density-of-states mass, with all bands and valleys, is 3.04 mₑ. At the edge's own wavevector, the next band of its spin lies 0.28 eV lower. Among the states within 0.1 eV of the edge, that vertical distance falls to about 0.19 eV.", "HSE06 puts a band edge in another valley, so the masses may differ from these.", "The gap of these bands, 1.07 eV, is well under HSE06's, 2.37, but HSE06 can overstate the gaps of such compounds, so either may be the nearer.", "The magnetic cell is twice as large as the crystal's primitive cell. That folds the bands, so the next band can be the same one, brought from another wavevector.", "The remaining notes are on the crystal's structure and ground state.", "The crystal's relaxation moved far from the starting structure.", "Against the structure on which the magnetic orders were first compared, the lowest one's relaxation strains the crystal by up to 5.4% and shifts atoms by up to 0.22 Å.", "The crystal has moments on Cu, which has no U, and in our tests on such compounds the gap in r²SCAN+U+rVV10 was typically a third of HSE06's."], "on_the_method": {"known_error": "We have no test on magnets or on bands as narrow as its electrons', whose masses depend strongly on the functional and the U, and whose real carriers often hop as small polarons."}}, "run_times": {"this_property": ["r²SCAN+U+rVV10 single point with band energies, 5 runs (20 atoms, 192 k-points, spin-polarised): from 38 s (bands at 26 k-points) to 2.4 min (bands at 259 k-points) on 16 vCPUs (Intel Xeon), summing to 8.7 min.", "BoltzTraP2, band interpolation and Boltzmann transport (20 atoms, 18 bands, 412 irreducible k-points): 4 s on 4 vCPUs (AMD EPYC).", "Together these used 2.3 vCPU-hours."]}}